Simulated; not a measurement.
{"fragment": "CH2CH2OH", "formula": "C2H5O", "covered_by": "PF3*, 4 in the cell, or 3.6 a nm²", "face": "Mo(110)", "about": "Part of a network of reactions for the thermal atomic layer deposition of Mo on itself. The slab was cut from the crystal at rev-vdW-DF2's lattice (a = 3.149 Å), and is 6.7 Å thick, with its lowest 50% of atoms held. In rev-vdW-DF2's tests of this slab with Cl, CO and an adatom, a finer k-mesh than the energies' moved an energy of adsorption by up to 0.03 eV (1.5%), a wider cell (where the site was the same) by 0.02 eV (0.8%), and more held layers by 0.02 eV (0.9%), where the percentages are of those energies' mean size. ", "method": "Plane-wave PAW DFT in our DFT code. rev-vdW-DF2 made the structures and vibrations, from starts that learned potentials proposed, and r²SCAN+rVV10, optB88-vdW and RPBE are single points on those structures. optB88-vdW is close kin to rev-vdW-DF2, so their agreement shows little. RPBE has no dispersion, so it binds large fragments too weakly, to the slab and to each other. A star marks what is adsorbed. Energies are electronic, with no zero-point energy unless they say so. PET-MAD ran with D3 dispersion. The slab is Mo64, with its lowest 32 atoms held, in a cell of 1.12 nm² by 22.5 Å, with a dipole correction. Its k-mesh is 2×2 shifted for structures and 3×3 for energies, which are extrapolated from a Gaussian smearing of 0.2 eV. Each energy had a search for lower electronic states. rev-vdW-DF2's also tested for a magnet, and the other methods have spin only where it found one. In a bond or a structure the slab's atoms are marked (s) and the layer's (l), and z is from the slab's highest atom under the layer alone. Atoms count as bonded within 1.22 times the sum of their covalent radii plus 0.1 Å, and hollows of different stacking aren't told apart. Wavenumbers are with the slab held still, so by the reduced mass the stretch of a bond to one of its atoms is too low, by up to about half where that atom is much the lighter. The layer is held still too, so the stretch of a heavy atom's bond to one of its light atoms can be several times too low. The layer's copies are spectators, and whatever the equation names is added to them. Every structure has that same count, which stay whole on the slab but are arranged anew, and its energy is taken against the layer alone, as its own search arranged it, which needn't be the lowest way. What is added can squeeze the spectators into the rest of a small cell, which can cost more than on a wide face at this coverage. Only a metal atom that is added, bare or in a complex, may bond to spectators, and not if one of its ligands is their like. Any other bond to one counts as another species, and so as another step. Whether such a layer would form, or last at a process's temperature, isn't tested here.", "the_layer_alone_in_rev-vdW-DF2": {"copies_by_their_bonds": {"P to 2 Mo": 4}}, "known_errors": ["Against 9 binding energies of H, O and small molecules on Ru, Rh and Ir, derived from measurements, the mean absolute error was 0.33 eV (29% of the mean size) in rev-vdW-DF2, 0.49 (43%) in r²SCAN+rVV10, 0.33 (29%) in optB88-vdW and 0.29 (25%) in RPBE. In rev-vdW-DF2, all of them were too strong. RPBE's error is mostly that of NH₃ and two alkanes, which it binds too weakly or not at all. In rev-vdW-DF2, 7 differences between them of over 0.2 eV (0.61 on average) were 25% off, and 100% had the right sign. So rev-vdW-DF2 missed our pass mark (0.2 eV and 25%, with differences under 50% off and 85% right in sign). Trends between faces are barely tested. No measured case had a halogen, a precursor or a large ligand, or was on Mo or a compound.", "That check is of clean faces. Among spectators only two values were checked, water's binding among O on Ru and CO's barrier to burning among O on Rh (with 0.44 of a layer, against the measured 0.5), and the mean absolute error was 0.18 eV (20% of the mean size) in rev-vdW-DF2, 0.33 (37%) in r²SCAN+rVV10, 0.18 (21%) in optB88-vdW and 0.27 (30%) in RPBE. These are too few for a pass.", "A lower arrangement may exist. A fragment that is no step's reactant has seldom had such a start.", "Of 161 random states and tops on covered faces, a search twice as long from another seed found one lower by over 0.1 eV for 29 (18%), by 1.12 eV at most, and only a higher one for 25. It found one for 1 of the 2 that had none.", "In 14 random cases with no spin in the narrower cells, VASP's r²SCAN+rVV10 gave the saddles' heights over their two ends within 0.008 eV of this program's on average (1.0% of their mean size), and 0.04 eV at worst."], "search": "The learned potential PET-MAD relaxed 72 starts, and then 32 changes to the lowest. One more had DFT's state on the clean face, held while the spectators settled. Some were set aside, as it broke up (4 starts). Another learned potential relaxed the lowest again. DFT relaxed 6 of the proposed structures.", "reaction": "2 CH4(g) + H2O(g) → CH2CH2OH* + 2.5 H2(g)", "its_energy_eV": {"covered": {"rev-vdW-DF2": 0.52, "r²SCAN+rVV10": 0.65, "optB88-vdW": 0.44, "RPBE": 1.87, "range": "1.43 eV, 164% of their mean size (0.21 eV without RPBE)", "signs": "agree"}, "clean": {"rev-vdW-DF2": 0.9, "r²SCAN+rVV10": 0.91, "optB88-vdW": 0.89, "RPBE": 2.19}}, "rise_from_the_clean_face_eV": {"rev-vdW-DF2": -0.37, "r²SCAN+rVV10": -0.26, "optB88-vdW": -0.44, "RPBE": -0.33, "range": "0.18 eV, 51% of their mean size (0.18 eV without RPBE)", "signs": "agree"}, "in_rev-vdW-DF2": {"bonded": "C to 2 Mo; H to 1 Mo; O to 2 Mo", "bonded_on_the_clean_face": "C to 2 Mo; H to 1 Mo; O to 2 Mo", "bonds_to_the_slab_Å": {"C1–Mo(s)": [2.32, 2.46], "H2–Mo(s)": [2.12], "O7–Mo(s)": [2.3, 2.39]}, "own_bonds_Å": {"C1–H2": 1.14, "C1–H3": 1.1, "C1–C4": 1.51, "C4–H5": 1.09, "C4–H6": 1.1, "C4–O7": 1.52, "O7–H8": 0.98}, "bader_charge_e": -0.39, "bader_charges_e": {"C1": -0.39, "H2": -0.02, "H3": 0.05, "C4": 0.33, "H5": 0.07, "H6": 0.06, "O7": -1.1, "H8": 0.6}, "work_function_eV": {"the_layer_alone": 5.43, "with_it": 5.13}, "wavenumbers_cm-1": "134 157 216 255 275 351 426 538 594 727 898 975 1101 1157 1181 1220 1345 1358 1441 2591 2942 2985 3061 3501", "to_the_nearest_spectators_Å": ["H8–F(l) 2.18", "H5–F(l) 2.27", "H6–F(l) 2.48"], "structure_Å": "C1 0.00 0.00 1.97; H2 1.10 -0.24 2.09; H3 -0.47 -0.88 2.44; C4 -0.32 1.22 2.79; H5 -1.22 1.09 3.40; H6 0.52 1.56 3.41; O7 -0.62 2.40 1.88; H8 -0.67 3.23 2.42; Mo(s) -1.20 -0.12 -0.01; Mo(s) 1.48 -0.14 0.00; Mo(s) -2.11 2.48 0.02; Mo(s) 0.63 2.46 -0.05; F(l) 0.07 5.27 2.33; F(l) -3.48 0.91 3.24; F(l) 2.97 1.19 3.19"}, "run_times": ["a search for a fragment's layers with the learned potential PET-MAD (100 atoms): 1,724 s on 16 vCPUs (AMD EPYC).", "anneals by molecular dynamics, and relaxations with a learned potential, and not DFT (80 atoms): 136 s on one shared H100.", "relaxations with a learned potential, and not DFT, 2 runs (80 to 88 atoms): 2 to 4 s each on one shared H100.", "rev-vdW-DF2 relaxation of a slab in our DFT code, 10 runs (80 to 88 atoms): 126 to 571 s each on 16 vCPUs (AMD EPYC, Intel Xeon).", "rev-vdW-DF2 single point on a slab in our DFT code, with a search for lower electronic states, 3 runs (80 to 88 atoms): 33 to 718 s each on 16 vCPUs (AMD EPYC, Intel Xeon).", "a search for a fragment's poses with the learned potential PET-MAD (72 atoms): 413 s on 16 vCPUs (AMD EPYC).", "a search for a fragment's poses among spectators with the learned potential PET-MAD (88 atoms): 494 s on 16 vCPUs (Intel Xeon).", "a search for spectators' places around a held fragment with the learned potential PET-MAD (88 atoms): 138 s on 16 vCPUs (AMD EPYC).", "r²SCAN+rVV10 single point on a slab in our DFT code, with a search for lower electronic states, 2 runs (80 to 88 atoms): 118 to 268 s each on 16 vCPUs (AMD EPYC).", "optB88-vdW single point on a slab in our DFT code, with a search for lower electronic states, 2 runs (80 to 88 atoms): 39 to 123 s each on 16 vCPUs (AMD EPYC, Intel Xeon).", "RPBE single point on a slab in our DFT code, with a search for lower electronic states, 2 runs (80 to 88 atoms): 34 to 110 s each on 16 vCPUs (AMD EPYC, Intel Xeon).", "rev-vdW-DF2 force constants of an adsorbate by finite differences in our DFT code, 2 runs (88 atoms): 335 to 1,314 s each on 16 vCPUs (AMD EPYC, Intel Xeon)."]}